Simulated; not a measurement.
{"formula": "YCoC2", "space_group": "Amm2", "property": "vacancy", "of": {"defect": "C vacancy", "charge": 0}, "method": {"name": "r²SCAN supercell, relaxed in a fixed cell", "program": "dft", "known_error": "In 25 pure metals the vacancy's energy was 0.3 eV from the measured one on average and up to 1.1 eV off; no alloy or metallic compound was checked, and of magnetic compounds only two oxides, whose O vacancies were 0.3 and 0.9 eV too high."}, "notes": ["It is in a supercell of 64 atoms that repeats every 9.3 Å.", "In the compound the chemical potential of C is at most its element's, and wherever it is lower, the vacancy costs less by as much.", "The remaining notes are on the crystal's structure and ground state.", "The crystal lies 5 meV per atom above another structure of this formula, one built by analogy with a form of SmCoC₂, in space group Cc.", "r²SCAN puts the magnetic metals Cr, Fe and Co too low in energy beside many of their compounds, so one that has been made can seem unstable, most of all where that element is among its competing phases."], "structure": {"cell": {"a": 3.582, "b": 4.473, "c": 5.958}, "sites": [["Y", "2a", 0, 0, 0], ["Co", "2b", 0.5, 0, 0.3847], ["C", "4e", 0.5, 0.1538, 0.6932]], "relaxed_in": "r²SCAN", "starting_structure": "a calculated one from the Materials Project"}, "values": {"formation_energy_with_its_atom_put_in_its_element_eV": 1.62, "the_same_with_no_atom_moved_eV": 2.13, "element_as": "graphite (space group P6_3/mmc)", "change_of_net_moment_muB": 0.0}, "ground_state": {"method": "r²SCAN", "program": "dft", "energy_above_hull_meV_per_atom": 5, "magnetic_order": "none"}, "notes_on_the_results": {"notes": ["Relaxing moves the nearest atom, C, by 0.12 Å outwards.", "A learned potential (PET-OMat) gave DFT its first guess, and found no other low minimum by pushing the atoms around this vacancy."]}, "run_times": {"this_property": ["The learned potential PET-OMat, relaxations of a supercell with a vacancy (63 atoms, 1 defect position): 41 s on 16 vCPUs (AMD EPYC).", "r²SCAN relaxation in a fixed cell, 2 runs (3×3×3 k-mesh, 5 steps): 40 s (64 atoms) and 41 s (63 atoms) on 16 vCPUs (AMD EPYC).", "r²SCAN single point, 4 runs (63 atoms): from 22 s (3×3×3 k-mesh) to 4.8 min (3×3×3 k-mesh, spin-polarised) on 16 vCPUs (AMD EPYC), summing to 12 min.", "r²SCAN single point, 2 runs (4 atoms): 6 s (432 k-points) and 16 s (3,072 k-points) on 4 vCPUs (AMD EPYC).", "Together these used 3.7 vCPU-hours.", "Its runs, timed or not, include those on the perfect crystal, but not any shared ones behind its element's energy."]}}